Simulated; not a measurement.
{"formula": "SrLaAgS3", "space_group": "Pnma", "property": "shifts of the vibrations at Γ with pressure", "method": {"name": "harmonic modes at Γ, from force constants by displacements in r²SCAN+rVV10, in cells with 2% less and more volume, with the shape and atoms relaxed", "program": "The DFT code, with our own scripts for the modes and their slopes", "known_error": "In our tests on 14 insulators without moments, half of 62 measured slopes, all under 10 cm⁻¹ per GPa, were met within 0.4, and nine in ten within 1.1."}, "notes": ["A Grüneisen parameter is −d ln ν/d ln V, and a slope is that times the frequency over the bulk modulus, both at zero pressure and 0 K.", "Under 50 cm⁻¹ neither a Grüneisen parameter nor a slope counts as a value, since a small error in the forces can change them much.", "In our tests, two codes' Grüneisen parameters differed by up to 0.15 for lines above 170 cm⁻¹, and mostly by up to 0.4 for those from 90 to 150, and none under 90 was compared. For a line near 90 cm⁻¹ that pressure softens fast, they were −5.9 and −4.4.", "Polar modes are taken at their transverse frequencies.", "The remaining notes are on the crystal's structure and ground state.", "r²SCAN+rVV10 puts Cu's and Ag's filled d levels too high, so such a compound's gap is typically 0.6 to 1.1 eV too narrow, and can close."], "values": {"highest_mode_slope_cm-1_per_GPa": 4.9, "highest_mode_gruneisen_parameter": 0.86, "least_gruneisen_parameter_of_modes_from_50_cm-1": 0.6, "modes": [{"frequency_cm-1": 40, "symmetry": "Ag", "allowed_in": "Raman", "gruneisen_parameter": null, "slope_cm-1_per_GPa": null, "kinetic_energy_and_motion": "La 53%, Ag 26%, S 17%"}, {"frequency_cm-1": 45, "symmetry": "Ag", "allowed_in": "Raman", "gruneisen_parameter": null, "slope_cm-1_per_GPa": null, "kinetic_energy_and_motion": "La 40%, Sr 33%, S 17%"}, {"frequency_cm-1": 47, "symmetry": "B1g", "allowed_in": "Raman", "gruneisen_parameter": null, "slope_cm-1_per_GPa": null, "kinetic_energy_and_motion": "Ag 44%, La 39%, S 15%"}, {"frequency_cm-1": 58, "symmetry": "B3g", "allowed_in": "Raman", "gruneisen_parameter": 1.3, "slope_cm-1_per_GPa": 1.4, "kinetic_energy_and_motion": "Ag 62%, Sr 22%"}, {"frequency_cm-1": 58, "symmetry": "Au", "allowed_in": "neither Raman nor infrared", "gruneisen_parameter": 1.3, "slope_cm-1_per_GPa": 1.5, "kinetic_energy_and_motion": "Ag 46%, La 23%, S 17%"}, {"frequency_cm-1": 60, "symmetry": "B3u", "allowed_in": "infrared", "gruneisen_parameter": 0.6, "slope_cm-1_per_GPa": 0.7, "kinetic_energy_and_motion": "Ag 36%, La 28%, Sr 24%"}, {"frequency_cm-1": 64, "symmetry": "Ag", "allowed_in": "Raman", "gruneisen_parameter": 1.7, "slope_cm-1_per_GPa": 2.1, "kinetic_energy_and_motion": "Ag 67%, Sr 15%"}, {"frequency_cm-1": 69, "symmetry": "B2g", "allowed_in": "Raman", "gruneisen_parameter": 1.5, "slope_cm-1_per_GPa": 2.0, "kinetic_energy_and_motion": "Ag 68%, S 16%"}, {"frequency_cm-1": 70, "symmetry": "Au", "allowed_in": "neither Raman nor infrared", "gruneisen_parameter": 1.3, "slope_cm-1_per_GPa": 1.8, "kinetic_energy_and_motion": "La 54%, Ag 26%, S 17%"}, {"frequency_cm-1": 70, "symmetry": "B3u", "allowed_in": "infrared", "gruneisen_parameter": 0.7, "slope_cm-1_per_GPa": 0.9, "kinetic_energy_and_motion": "Ag 44%, La 36%, S 18%"}, {"frequency_cm-1": 71, "symmetry": "B1g", "allowed_in": "Raman", "gruneisen_parameter": 1.2, "slope_cm-1_per_GPa": 1.6, "kinetic_energy_and_motion": "Sr 34%, La 27%, Ag 23%"}, {"frequency_cm-1": 71, "symmetry": "B3g", "allowed_in": "Raman", "gruneisen_parameter": 1.3, "slope_cm-1_per_GPa": 1.8, "kinetic_energy_and_motion": "La 75%, S 19%"}, {"frequency_cm-1": 71, "symmetry": "B1u", "allowed_in": "infrared", "gruneisen_parameter": 0.9, "slope_cm-1_per_GPa": 1.3, "kinetic_energy_and_motion": "Sr 54%, Ag 31%"}, {"frequency_cm-1": 78, "symmetry": "B2u", "allowed_in": "infrared", "gruneisen_parameter": 1.2, "slope_cm-1_per_GPa": 1.9, "kinetic_energy_and_motion": "Ag 61%, La 25%"}, {"frequency_cm-1": 80, "symmetry": "B2g", "allowed_in": "Raman", "gruneisen_parameter": 0.7, "slope_cm-1_per_GPa": 1.1, "kinetic_energy_and_motion": "La 63%, S 17%"}, {"frequency_cm-1": 80, "symmetry": "B1u", "allowed_in": "infrared", "gruneisen_parameter": 0.9, "slope_cm-1_per_GPa": 1.4, "kinetic_energy_and_motion": "Ag 44%, Sr 30%, La 17%"}, {"frequency_cm-1": 86, "symmetry": "Au", "allowed_in": "neither Raman nor infrared", "gruneisen_parameter": 2.5, "slope_cm-1_per_GPa": 4.3, "kinetic_energy_and_motion": "Sr 77%, Ag 21%"}, {"frequency_cm-1": 87, "symmetry": "B2g", "allowed_in": "Raman", "gruneisen_parameter": 1.2, "slope_cm-1_per_GPa": 2.1, "kinetic_energy_and_motion": "Ag 63%, La 16%"}, {"frequency_cm-1": 90, "symmetry": "B3g", "allowed_in": "Raman", "gruneisen_parameter": 2.5, "slope_cm-1_per_GPa": 4.5, "kinetic_energy_and_motion": "Sr 73%, Ag 25%"}, {"frequency_cm-1": 90, "symmetry": "B1u", "allowed_in": "infrared", "gruneisen_parameter": 1.6, "slope_cm-1_per_GPa": 2.8, "kinetic_energy_and_motion": "Ag 68%"}, {"frequency_cm-1": 91, "symmetry": "B1g", "allowed_in": "Raman", "gruneisen_parameter": 2.5, "slope_cm-1_per_GPa": 4.5, "kinetic_energy_and_motion": "Sr 61%, Ag 26%"}, {"frequency_cm-1": 92, "symmetry": "B2u", "allowed_in": "infrared", "gruneisen_parameter": 2.6, "slope_cm-1_per_GPa": 4.7, "kinetic_energy_and_motion": "Sr 73%, La 20%"}, {"frequency_cm-1": 95, "symmetry": "B2g", "allowed_in": "Raman", "gruneisen_parameter": 1.8, "slope_cm-1_per_GPa": 3.4, "kinetic_energy_and_motion": "Sr 39%, Ag 35%, La 25%"}, {"frequency_cm-1": 96, "symmetry": "B3u", "allowed_in": "infrared", "gruneisen_parameter": 1.7, "slope_cm-1_per_GPa": 3.3, "kinetic_energy_and_motion": "Ag 42%, Sr 39%"}, {"frequency_cm-1": 98, "symmetry": "B2g", "allowed_in": "Raman", "gruneisen_parameter": 1.7, "slope_cm-1_per_GPa": 3.3, "kinetic_energy_and_motion": "Sr 87%"}, {"frequency_cm-1": 102, "symmetry": "Ag", "allowed_in": "Raman", "gruneisen_parameter": 1.0, "slope_cm-1_per_GPa": 1.9, "kinetic_energy_and_motion": "Ag 46%, La 30%, Sr 17%"}, {"frequency_cm-1": 106, "symmetry": "B3u", "allowed_in": "infrared", "gruneisen_parameter": 1.2, "slope_cm-1_per_GPa": 2.4, "kinetic_energy_and_motion": "La 40%, Ag 22%, Sr 20%"}, {"frequency_cm-1": 115, "symmetry": "Ag", "allowed_in": "Raman", "gruneisen_parameter": 1.7, "slope_cm-1_per_GPa": 3.8, "kinetic_energy_and_motion": "Sr 77%"}, {"frequency_cm-1": 122, "symmetry": "Ag", "allowed_in": "Raman", "gruneisen_parameter": 2.0, "slope_cm-1_per_GPa": 4.8, "kinetic_energy_and_motion": "Sr 49%, La 21%, S 16%"}, {"frequency_cm-1": 128, "symmetry": "B3u", "allowed_in": "infrared", "gruneisen_parameter": 1.0, "slope_cm-1_per_GPa": 2.5, "kinetic_energy_and_motion": "Sr 83%"}, {"frequency_cm-1": 129, "symmetry": "B1u", "allowed_in": "infrared", "gruneisen_parameter": 1.6, "slope_cm-1_per_GPa": 4.0, "kinetic_energy_and_motion": "La 73%"}, {"frequency_cm-1": 133, "symmetry": "B1u", "allowed_in": "infrared", "gruneisen_parameter": 1.6, "slope_cm-1_per_GPa": 4.2, "kinetic_energy_and_motion": "Sr 67%, La 26%"}, {"frequency_cm-1": 151, "symmetry": "B2g", "allowed_in": "Raman", "gruneisen_parameter": 1.5, "slope_cm-1_per_GPa": 4.5, "kinetic_energy_and_motion": "La 57%, Sr 35%"}, {"frequency_cm-1": 163, "symmetry": "Au", "allowed_in": "neither Raman nor infrared", "gruneisen_parameter": 1.6, "slope_cm-1_per_GPa": 5.2, "kinetic_energy_and_motion": "S 81%, La 18%"}, {"frequency_cm-1": 166, "symmetry": "B2u", "allowed_in": "infrared", "gruneisen_parameter": 1.6, "slope_cm-1_per_GPa": 5.3, "kinetic_energy_and_motion": "S 81%"}, {"frequency_cm-1": 169, "symmetry": "B3g", "allowed_in": "Raman", "gruneisen_parameter": 1.6, "slope_cm-1_per_GPa": 5.5, "kinetic_energy_and_motion": "S 84%, La 15%"}, {"frequency_cm-1": 170, "symmetry": "B3u", "allowed_in": "infrared", "gruneisen_parameter": 1.9, "slope_cm-1_per_GPa": 6.4, "kinetic_energy_and_motion": "S 69%, La 29%"}, {"frequency_cm-1": 170, "symmetry": "B1g", "allowed_in": "Raman", "gruneisen_parameter": 1.56, "slope_cm-1_per_GPa": 5.2, "kinetic_energy_and_motion": "S 84%, La 16%"}, {"frequency_cm-1": 177, "symmetry": "Ag", "allowed_in": "Raman", "gruneisen_parameter": 2.25, "slope_cm-1_per_GPa": 7.9, "kinetic_energy_and_motion": "S 78%, La 19%"}, {"frequency_cm-1": 189, "symmetry": "B2u", "allowed_in": "infrared", "gruneisen_parameter": 1.25, "slope_cm-1_per_GPa": 4.7, "kinetic_energy_and_motion": "S 91%"}, {"frequency_cm-1": 189, "symmetry": "Au", "allowed_in": "neither Raman nor infrared", "gruneisen_parameter": 1.24, "slope_cm-1_per_GPa": 4.6, "kinetic_energy_and_motion": "S 94%"}, {"frequency_cm-1": 189, "symmetry": "B1u", "allowed_in": "infrared", "gruneisen_parameter": 1.48, "slope_cm-1_per_GPa": 5.5, "kinetic_energy_and_motion": "S 97%"}, {"frequency_cm-1": 192, "symmetry": "B1g", "allowed_in": "Raman", "gruneisen_parameter": 1.45, "slope_cm-1_per_GPa": 5.5, "kinetic_energy_and_motion": "S 93%"}, {"frequency_cm-1": 193, "symmetry": "Ag", "allowed_in": "Raman", "gruneisen_parameter": 1.4, "slope_cm-1_per_GPa": 5.3, "kinetic_energy_and_motion": "S 76%, La 22%"}, {"frequency_cm-1": 194, "symmetry": "B3g", "allowed_in": "Raman", "gruneisen_parameter": 1.48, "slope_cm-1_per_GPa": 5.7, "kinetic_energy_and_motion": "S 93%"}, {"frequency_cm-1": 197, "symmetry": "B2g", "allowed_in": "Raman", "gruneisen_parameter": 1.55, "slope_cm-1_per_GPa": 6.0, "kinetic_energy_and_motion": "S 97%"}, {"frequency_cm-1": 197, "symmetry": "B3u", "allowed_in": "infrared", "gruneisen_parameter": 1.81, "slope_cm-1_per_GPa": 7.0, "kinetic_energy_and_motion": "S 84%"}, {"frequency_cm-1": 210, "symmetry": "B2g", "allowed_in": "Raman", "gruneisen_parameter": 1.22, "slope_cm-1_per_GPa": 5.1, "kinetic_energy_and_motion": "S 81%"}, {"frequency_cm-1": 216, "symmetry": "B1u", "allowed_in": "infrared", "gruneisen_parameter": 0.83, "slope_cm-1_per_GPa": 3.5, "kinetic_energy_and_motion": "S 70%, La 23%"}, {"frequency_cm-1": 222, "symmetry": "B1u", "allowed_in": "infrared", "gruneisen_parameter": 0.92, "slope_cm-1_per_GPa": 4.0, "kinetic_energy_and_motion": "S 87%; stretches Ag–S"}, {"frequency_cm-1": 222, "symmetry": "Ag", "allowed_in": "Raman", "gruneisen_parameter": 1.24, "slope_cm-1_per_GPa": 5.4, "kinetic_energy_and_motion": "S 94%"}, {"frequency_cm-1": 232, "symmetry": "B3u", "allowed_in": "infrared", "gruneisen_parameter": 1.0, "slope_cm-1_per_GPa": 4.6, "kinetic_energy_and_motion": "S 83%; stretches Ag–S"}, {"frequency_cm-1": 236, "symmetry": "B3u", "allowed_in": "infrared", "gruneisen_parameter": 1.01, "slope_cm-1_per_GPa": 4.7, "kinetic_energy_and_motion": "S 91%; stretches Ag–S"}, {"frequency_cm-1": 241, "symmetry": "Ag", "allowed_in": "Raman", "gruneisen_parameter": 1.08, "slope_cm-1_per_GPa": 5.1, "kinetic_energy_and_motion": "S 92%; stretches Ag–S"}, {"frequency_cm-1": 242, "symmetry": "B3g", "allowed_in": "Raman", "gruneisen_parameter": 1.56, "slope_cm-1_per_GPa": 7.5, "kinetic_energy_and_motion": "S 91%; stretches Ag–S"}, {"frequency_cm-1": 243, "symmetry": "Au", "allowed_in": "neither Raman nor infrared", "gruneisen_parameter": 1.58, "slope_cm-1_per_GPa": 7.6, "kinetic_energy_and_motion": "S 91%; stretches Ag–S"}, {"frequency_cm-1": 244, "symmetry": "B2u", "allowed_in": "infrared", "gruneisen_parameter": 1.56, "slope_cm-1_per_GPa": 7.5, "kinetic_energy_and_motion": "S 92%; stretches Ag–S"}, {"frequency_cm-1": 244, "symmetry": "B1g", "allowed_in": "Raman", "gruneisen_parameter": 1.58, "slope_cm-1_per_GPa": 7.6, "kinetic_energy_and_motion": "S 91%; stretches Ag–S"}, {"frequency_cm-1": 245, "symmetry": "B2g", "allowed_in": "Raman", "gruneisen_parameter": 1.27, "slope_cm-1_per_GPa": 6.2, "kinetic_energy_and_motion": "S 95%"}, {"frequency_cm-1": 251, "symmetry": "B1u", "allowed_in": "infrared", "gruneisen_parameter": 1.23, "slope_cm-1_per_GPa": 6.1, "kinetic_energy_and_motion": "S 96%"}, {"frequency_cm-1": 263, "symmetry": "B2g", "allowed_in": "Raman", "gruneisen_parameter": 0.9, "slope_cm-1_per_GPa": 4.7, "kinetic_energy_and_motion": "S 92%; stretches Ag–S"}, {"frequency_cm-1": 265, "symmetry": "B3u", "allowed_in": "infrared", "gruneisen_parameter": 0.84, "slope_cm-1_per_GPa": 4.4, "kinetic_energy_and_motion": "S 92%"}, {"frequency_cm-1": 266, "symmetry": "B1u", "allowed_in": "infrared", "gruneisen_parameter": 0.85, "slope_cm-1_per_GPa": 4.5, "kinetic_energy_and_motion": "S 95%; stretches Ag–S"}, {"frequency_cm-1": 275, "symmetry": "Ag", "allowed_in": "Raman", "gruneisen_parameter": 1.03, "slope_cm-1_per_GPa": 5.6, "kinetic_energy_and_motion": "S 87%; stretches Ag–S"}, {"frequency_cm-1": 275, "symmetry": "B2g", "allowed_in": "Raman", "gruneisen_parameter": 1.08, "slope_cm-1_per_GPa": 5.8, "kinetic_energy_and_motion": "S 93%; stretches Ag–S"}, {"frequency_cm-1": 275, "symmetry": "B1u", "allowed_in": "infrared", "gruneisen_parameter": 1.05, "slope_cm-1_per_GPa": 5.7, "kinetic_energy_and_motion": "S 89%; stretches Ag–S"}, {"frequency_cm-1": 285, "symmetry": "B3u", "allowed_in": "infrared", "gruneisen_parameter": 0.9, "slope_cm-1_per_GPa": 5.0, "kinetic_energy_and_motion": "S 93%; stretches Ag–S"}, {"frequency_cm-1": 286, "symmetry": "Ag", "allowed_in": "Raman", "gruneisen_parameter": 1.01, "slope_cm-1_per_GPa": 5.7, "kinetic_energy_and_motion": "S 98%; stretches Ag–S"}, {"frequency_cm-1": 290, "symmetry": "B2g", "allowed_in": "Raman", "gruneisen_parameter": 0.86, "slope_cm-1_per_GPa": 4.9, "kinetic_energy_and_motion": "S 85%; stretches Ag–S"}], "bulk_modulus_GPa": 51, "percent_change_of_axes_for_1_percent_of_volume": {"a": 0.25, "b": 0.21, "c": 0.54}}, "structure": {"cell": {"a": 10.84, "b": 4.144, "c": 13.128}, "sites": [["Ag", "4c", 0.2321, 0.25, 0.2268], ["Sr", "4c", 0.2919, 0.25, 0.5001], ["La", "4c", 0.0165, 0.25, 0.7303], ["S", "4c", 0.0418, 0.25, 0.1175], ["S", "4c", 0.2571, 0.25, 0.8388], ["S", "4c", 0.4009, 0.25, 0.0964]], "relaxed_in": "r²SCAN+rVV10", "starting_structure": "a calculated one from the Open Quantum Materials Database"}, "ground_state": {"method": "r²SCAN+rVV10", "program": "dft", "energy_above_hull_meV_per_atom": 37, "magnetic_order": "none"}, "notes_on_the_results": {"notes": ["A separate calculation of its harmonic spectrum, by frozen waves, found no imaginary mode at its own wavevectors."]}, "run_times": {"this_property": ["r²SCAN+rVV10 relaxation in a fixed cell, 8 runs (24 atoms, 72 k-points): from 21 s (1 step) to 46 s (3 steps) on 16 vCPUs, summing to 4.0 min.", "r²SCAN+rVV10 finite-difference Γ-point phonons with their ground state, 3 runs (24 atoms, 32 k-points): 5.4 to 12 min each on 16 vCPUs (Intel Xeon), summing to 23 min.", "Together these used 7.2 vCPU-hours."]}}